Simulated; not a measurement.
{"formula": "Nb3Be3Ga2", "space_group": "Cmcm", "property": "optical response and colour of a metal", "method": {"name": "r²SCAN", "program": "dft", "known_error": "In our tests on 21 metals, its reflectance near 633 nm missed the measured one by 4 percentage points in the median, but by 19 to 28 in copper, TiN and AuAl₂, and in an earlier test by 38 in VN."}, "notes": ["The spectrum is that of independent particles, without local fields or spin–orbit coupling. The free electrons' damping isn't calculated, but taken as 0.1 eV. The transitions between bands are smeared by 0.1 eV, and their lifetimes, which would smooth peaks and dips, are left out.", "A reflectance is a flat surface's at normal incidence, and the colour is that of its mirror reflection in daylight. They and ε are means over polarisations. The film is free-standing and has that mean ε, and the sunlight is AM1.5G. The sphere is far smaller than the wavelength, and a value for a range is a mean over photon energy.", "The lowest plasmon is taken as the first energy at which ε₁ rises through zero with an ε₂ under 2, or under 5 if that zero is sharp. The strongest peak of energy loss can lie far higher. Over 8 eV ε₁ often grazes zero, so the plasmon can be many eV wide, and another zero could have counted. Its energy hasn't been tested against measurement."], "values": {"unscreened_plasma_energy_of_free_electrons_eV": 3.02, "least_unscreened_plasma_energy_over_polarisations_eV": 2.66, "polarisation_of_plasmon_and_onset": "along a", "lowest_plasmon_eV": 19.04, "interband_onset_eV": null, "reflectance_percent": {"450 nm": 46, "550 nm": 49, "633 nm": 50, "650 nm": 50}, "permittivity_at_633_nm": {"ε1": 4.0, "ε2": 20}, "interband_ε2": {"0.5 eV": 54, "0.75 eV": 40, "1 eV": 37, "1.25 eV": 30, "1.5 eV": 25, "2 eV": 19, "3 eV": 14, "5 eV": 13}, "colour_CIELAB": {"L*": 76, "a*": 0, "b*": 3, "C*": 3}, "sunlight_absorbed_by_an_opaque_piece_percent": 46, "daylight_through_a_10_nm_film_percent": 25, "width_of_hyperbolic_range_eV": 0.0, "absorption_of_a_small_sphere_in_water_um2_per_um3": {"400 to 700 nm": 13, "700 to 1350 nm": 5.0}, "mean_interband_ε2_from_800_to_2500_nm": 36}, "structure": {"cell": {"a": 3.565, "b": 9.616, "c": 12.512}, "sites": [["Nb", "4c", 0, 0.1257, 0.25], ["Nb", "8f", 0, 0.4369, 0.1175], ["Be", "4c", 0, 0.8517, 0.25], ["Be", "8f", 0, 0.0964, 0.0371], ["Ga", "8f", 0, 0.2804, 0.597]], "relaxed_in": "r²SCAN", "starting_structure": "a calculated one from the Alexandria database"}, "ground_state": {"method": "r²SCAN", "program": "dft", "energy_above_hull_meV_per_atom": 18, "magnetic_order": "none"}, "notes_on_the_results": {"notes": ["The free electrons' plasma energy is 3.02 eV (3.2 along a, 2.7 along b and 3.2 along c). The plasmon is given for light polarised along a, where the crystal conducts best. That polarisation's ε₁ first rises through zero at 0.56 eV, but with an ε₂ of 42 that is too damped to count as a plasmon. The lowest zero that is sharp, or has little loss, is the plasmon at 19.04 eV.", "For light polarised along a, the ε₂ of the transitions between bands is already over 1 at 0.3 eV, the lowest energy that is looked at, so no onset is given. A clear window, in which it stays under 1 just above the plasmon, is looked for only where the plasmon lies under 5 eV.", "At 633 nm, depending on the polarisation, it reflects 46% along a, 53% along b and 52% along c, a contrast of 7 points.", "The absorption of a small sphere of it in water has no strong, clear peak between 0.5 and 5 eV, but rises to 38 μm² per μm³ by 5 eV. The sphere's plasmon needs ε₁ near −3.5 and a small ε₂.", "From 4.76 eV to 5.14 eV, ε₁ is negative for one polarisation and positive for another, and that is the widest of several such stretches. But to count as hyperbolic it has to be larger in size than ε₂ in both, and no such range is 0.05 eV wide. Within that stretch it comes nearest at 5.00 eV, where ε is −1.6 + 14i along a, 1.3 + 13i along b and 0.42 + 12i along c."]}, "run_times": {"this_property": ["r²SCAN single point with independent-particle optics (16 atoms, 288 k-points, 144-point k-mesh for the optics, 170 bands, k·p interpolation between the k-points): 2.1 min on 4 vCPUs (Intel Xeon)."]}}